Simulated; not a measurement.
{"formula": "Y2Ni4CuP3", "space_group": "P-4m2", "property": "orbital make-up of the electronic states", "method": {"name": "r²SCAN, with Löwdin's projections of the states", "program": "our DFT code", "known_error": "In our tests on 61 crystals, our DFT code and VASP agreed within 0.05 eV on a centre and 1 point on a share nine times in ten, but another choice of orbitals often changes a share by 10 to 60% of itself, and typically moves a centre by 0.1 eV, or by 0.3 for an early metal's d and 0.7 for a metal's p."}, "notes": ["Our DFT code projects the states on free atoms' orbitals, made orthogonal by Löwdin's method, and our own script averages over energy, so counts and shares are approximate.", "A shell's centre is the mean energy of the middle 80% of its filled states, over all its element's atoms, and its marks are the means around their 10% and 90% points. Its count includes its share of the bonds, so a formally empty shell has one too.", "Energies are from the Fermi level, and states are counted down to −12 eV, or −17 for Y 4d and P 3p. A shell may have gaps between its marks, so its centre is a mean and needn't be a level. Weight in a distant band can pull a mark far out, and the centre too.", "Densities of states are of both spins, and are converged to about 5%, except beside narrow peaks and in dips. Those at the Fermi level are averaged over about 0.1 eV, so beside a steep edge they take in its tail.", "The rest of the states lies in shells that aren't named, such as most elements' outer s, or in no orbital, as between the atoms. Most metals' empty p shells aren't projected on, so their neighbours' counts and shares take in part of that weight.", "The d shell of Y is wide enough to take in part of the neighbours' states, so its weight in the filled states and at the Fermi level can be too high."], "values": {"filled_shells": {"Y 4d": {"electrons_per_atom": 2.3, "centre_eV": -3.23, "lower_mark_eV": null, "upper_mark_eV": -0.5}, "Ni 3d": {"electrons_per_atom": 8.9, "centre_eV": -2.33, "lower_mark_eV": -4.4, "upper_mark_eV": -0.9}, "Cu 3d": {"electrons_per_atom": 9.7, "centre_eV": -3.34, "lower_mark_eV": -4.6, "upper_mark_eV": -1.6}, "P 3p": {"electrons_per_atom": 3.9, "centre_eV": -4.72, "lower_mark_eV": -6.6, "upper_mark_eV": -1.3}}, "states_at_the_fermi_level_per_eV_per_atom": 0.46, "mean_states_per_eV_per_atom_in_ranges_from_the_fermi_level": {"−1.5 to 0 eV": 0.75, "−0.3 to 0 eV": 0.58, "0 to 0.3 eV": 0.42, "0 to 1.5 eV": 0.34}, "shares_at_the_fermi_level_percent": {"Ni 3d": 44, "Y 4d": 23, "P 3p": 17, "Cu 3d": 3, "the rest": 13}, "states_at_the_fermi_level_per_eV_per_atom_of_its_element": {"Y 4d": 0.52, "Ni 3d": 0.51, "Cu 3d": 0.13, "P 3p": 0.27}}, "structure": {"cell": {"a": 3.907, "c": 9.235}, "sites": [["Y", "2g", 0, 0.5, 0.2478], ["Ni", "1a", 0, 0, 0], ["Ni", "1b", 0.5, 0.5, 0], ["Ni", "2g", 0, 0.5, 0.6284], ["Cu", "1c", 0.5, 0.5, 0.5], ["P", "1d", 0, 0, 0.5], ["P", "2g", 0, 0.5, 0.8675]], "relaxed_in": "r²SCAN", "starting_structure": "a calculated one from the Alexandria database"}, "ground_state": {"method": "r²SCAN", "program": "our DFT code", "energy_above_hull_meV_per_atom": 45, "magnetic_order": "none"}, "notes_on_the_results": {"notes": ["Part of Y 4d lies far down, among the s bands, which pull its lower mark down to −9.1 eV, so that isn't given as a value.", "Within 1.5 eV of the Fermi level the density of states, per eV and atom and averaged over about 0.1 eV, is highest (1.22) at the lower end of that range. Within 1.5 eV of the Fermi level it is lowest (0.17) at the upper end of that range."]}, "run_times": {"this_property": ["Our DFT code, r²SCAN single point with density of states (10 atoms, 324 k-points, 2,023-point k-mesh for the density of states): 27 s on 16 vCPUs (AMD EPYC)."]}}